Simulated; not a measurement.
{"formula": "Mn3Cr3O8", "space_group": "C2/m", "property": "dielectric response", "method": {"name": "r²SCAN+U (U = 1.7 eV on Mn and 1 eV on Cr) finite displacements for the vibrations and the Born charges, by forces and Berry phases, and HSE06 perturbation theory for the electronic permittivity, at 0 K, in its magnetic order and averaged over that order's domains", "program": "dft", "known_error": "In our tests of this method on magnetic insulators in which HSE06 gave a value, most of them with a U, the electronic permittivity was typically 5% from the measured one (12 crystals, whose mean errors reached 10%), and the static one typically 7% (15, many measured at room temperature, whose mean errors reached 21%)."}, "notes": ["Perturbation theory here doesn't take r²SCAN with spin, so the electronic permittivity is HSE06's, on the same structure.", "The indices and the reflectance, at normal incidence, hold well below the gap and above the vibrations, and the polarisability is by Clausius and Mossotti's relation. A single permittivity is a mean over directions, and the single index and the reflectance follow from the mean electronic permittivity. The principal indices are listed lowest first, and the birefringence is their spread.", "Tensors have x along a and y in the plane of a and b, and a Born tensor is that of the atom at its site's listed position, with a row for each direction of the field. An element's sites are numbered in the structure's order.", "The listed frequencies are harmonic, at Γ and transverse, with each degenerate set given once. Stability away from Γ wasn't calculated.", "The remaining notes are on the crystal's structure and ground state.", "In our tests on oxides, the gap in r²SCAN with a U missed measured ones by 0.5 eV on average, and was about as often too wide as too narrow.", "r²SCAN+U can choose the wrong magnetic order, or give one to a crystal that really has none."], "caution": "Some of these results are doubtful; see the notes after them.", "values": {"static_permittivity": 9.9, "electronic_permittivity": 4.65, "ionic_permittivity": 5.25, "refractive_index": 2.16, "principal_refractive_indices": [2.102, 2.174, 2.191], "birefringence": 0.089, "reflectance_below_the_gap": 0.134, "electronic_polarisability_Å3_per_formula_unit": 19.9, "static_permittivity_tensor": [[10.0, 0, -0.14], [0, 9.77, 0], [-0.14, 0, 9.9]], "electronic_permittivity_tensor": [[4.52, 0, -0.17], [0, 4.72, 0], [-0.17, 0, 4.7]], "born_charges_e": [{"site": "Mn1", "mean": 3.0, "tensor": [[3.92, 0, -0.95], [0, 2.29, 0], [-0.9, 0, 2.79]]}, {"site": "Mn2", "mean": 2.29, "tensor": [[2.33, 0, -0.1], [0, 2.19, 0], [-0.04, 0, 2.36]]}, {"site": "Cr1", "mean": 3.03, "tensor": [[2.49, 0, -0.11], [0, 2.0, 0], [-0.02, 0, 4.59]]}, {"site": "Cr2", "mean": 2.95, "tensor": [[2.57, 0.61, 0.41], [0.76, 3.75, 0.38], [0.14, 0.25, 2.54]]}, {"site": "O1", "mean": -2.04, "tensor": [[-2.07, 0, -0.09], [0, -2.03, 0], [-0.1, 0, -2.03]]}, {"site": "O2", "mean": -2.19, "tensor": [[-1.78, 0, 0.22], [0, -2.38, 0], [0.16, 0, -2.42]]}, {"site": "O3", "mean": -2.01, "tensor": [[-2.13, -0.03, 0.05], [-0.16, -1.84, 0.03], [0.15, -0.11, -2.07]]}], "infrared_active_frequencies_cm-1": [171, 183, 183, 195, 195, 204, 270, 299, 335, 358, 362, 389, 435, 443, 445, 453, 458, 465, 485, 485, 578, 582, 583, 627], "permittivity_that_each_adds": [0.0, 0.27, 0.13, 0.15, 0.01, 0.03, 0.18, 0.0, 0.44, 0.13, 0.04, 0.38, 0.01, 0.04, 0.19, 0.54, 0.45, 0.98, 0.0, 0.58, 0.16, 0.22, 0.29, 0.04], "other_optical_frequencies_cm-1": [184, 189, 196, 325, 337, 411, 431, 432, 480, 488, 499, 558, 573, 598, 661], "highest_polar_longitudinal_frequency_cm-1": 710}, "structure": {"cell": {"a": 10.538, "b": 5.945, "c": 5.922, "beta": 124.95}, "sites": [["Mn", "2a", 0, 0, 0], ["Mn", "4i", 0.3784, 0, 0.6323], ["Cr", "2c", 0, 0, 0.5], ["Cr", "4e", 0.25, 0.25, 0], ["O", "4i", 0.2319, 0, 0.7546], ["O", "4i", 0.2518, 0, 0.2224], ["O", "8j", 0.0177, 0.2212, 0.773]], "relaxed_in": "r²SCAN+U (U = 1.7 eV on Mn and 1 eV on Cr)", "starting_structure": "a calculated one from the Materials Project"}, "ground_state": {"method": "r²SCAN+U", "program": "dft", "energy_above_hull_meV_per_atom": 9, "magnetic_order": "antiferromagnetic"}, "notes_on_the_results": {"notes": ["Of the 5.25 that the ions add to the mean permittivity, 0.98 comes from the vibration at 465 cm⁻¹ (kinetic energy 66% O and 31% Cr), 0.58 from that at 485 cm⁻¹ (80% O and 13% Mn) and 0.54 from that at 453 cm⁻¹ (76% O and 23% Cr). The lowest vibration that adds 0.1 or more is at 183 cm⁻¹ (49% Mn, 33% Cr and 18% O), and adds 0.27. The polar vibrations' mean frequency, weighted by what each adds and taken over inverse squares, is 353 cm⁻¹.", "The lowest optical vibration's kinetic energy is 55% Mn, 31% Cr and 15% O, and the highest one's 100% O.", "Where the gap without exact exchange is narrow or closed, as it is here, HSE06's electronic permittivity can be far off.", "The structure's symmetry forbids piezoelectricity.", "For comparison, the crystal was relaxed again and calculated wholly in PBEsol, with a U of 2.8 eV on Cr and 3.9 eV on Mn. Its volume there is 0.2% smaller. Its gap on the k-mesh is then 1.13 eV. That gives a mean electronic permittivity of 5.63 and a static one of 10.6, with the lowest vibration at 167 cm⁻¹. That relaxation, and any run in PBEsol with phonons or Berry phases, count in this record's times, but not in its values.", "The remaining notes are on the crystal's structure and ground state.", "In rougher runs, whose k-points may differ, another magnetic order lies only 2.1 meV per Mn or Cr atom above the one that is given, and has a gap in r²SCAN+U that is about 0.4 eV narrower.", "In its magnetic order, a distortion shifts atoms by up to 0.01 Å, which is averaged out in the structure that is given."]}, "run_times": {"this_property": ["r²SCAN+U finite-difference Γ-point phonons with their ground state (28 atoms, 72 k-points, spin-polarised): 29 min on 16 vCPUs (Intel Xeon).", "r²SCAN+U single point with Berry-phase polarisation, 43 runs (28 atoms, 245 k-points, spin-polarised): 78 s to 5.7 min each on 16 vCPUs, summing to 2.7 h.", "HSE06 single point (28 atoms, 24 k-points, spin-polarised): 6.9 min on 16 vCPUs (Intel Xeon).", "HSE06 DFPT permittivity and Born charges with their ground state (28 atoms, 24 k-points, further k-points of its own for the field's response, spin-polarised): 12 min on 32 vCPUs (Intel Xeon).", "PBEsol+U single point, 2 runs (28 atoms, 36 k-points, spin-polarised): 27 to 30 s each on 4 vCPUs (AMD EPYC).", "PBEsol+U single point (28 atoms, 140 k-points, spin-polarised): 30 s on 16 vCPUs (AMD EPYC).", "PBEsol+U search for the lowest filling of the orbitals (28 atoms, 8 k-points, spin-polarised, light settings): 15 s on 4 vCPUs (AMD EPYC).", "PBEsol+U relaxation (28 atoms, 36 k-points, spin-polarised, 7 steps): 18 s on 16 vCPUs (AMD EPYC).", "PBEsol+U single point with band energies, 3 runs (28 atoms, 140 k-points, spin-polarised): from 26 s (bands at 10 k-points) to 52 s (bands at 97 k-points) on 16 vCPUs (AMD EPYC), summing to 1.9 min.", "PBEsol+U DFPT Γ-point phonons, permittivity and Born charges with their ground state (28 atoms, 72 k-points, further k-points of its own for the field's response, spin-polarised): 5.2 min on 16 vCPUs (Intel Xeon).", "Together these used 62 vCPU-hours."]}}